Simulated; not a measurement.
{"formula": "YMgInS4", "space_group": "Imma", "property": "point defect", "of": {"defect": "Cr on Mg's site"}, "method": {"name": "r²SCAN supercell at one k-point, searched from several starting structures in PBEsol, corrected for its size, and set against HSE06's band edges", "program": "VASP 6.6.1, with our DFT code for the band edges and the permittivity, and pydefect 0.10.1 for the correction", "known_error": "Twenty-nine levels of Ti to Cu, nearly all in tetrahedral semiconductors, were 0.2 eV from measured ones on average, but both in gaps of over 3.5 eV were 0.8 too high; formation energies were 0.5 eV off for Schottky and Frenkel pairs, nearly all in halides, and a like calculation of neutral oxygen vacancies was 0.8 eV off."}, "notes": ["Charges from +4 to 0 were calculated, in a supercell of 56 atoms whose images lie 11.0 Å apart. There, at one mean-value k-point, away from Γ, VASP relaxed 32 defect structures with PBEsol, and then, with r²SCAN, the best at each charge that the defect held. A relaxation stops, often at its first step in the second functional, once it is predicted to gain under 4 meV more in the first or 8 meV in the second, and that gain is counted. One that runs out of steps may have up to 50 meV left. The size correction (after Kumagai and Oba) uses a static permittivity of 12.4 to 12.7 by axis.", "Only the nearest neighbours are listed, so longer bonds may be left out.", "The remaining notes are on the crystal's structure and ground state.", "The gap in r²SCAN is typically 20 to 30% too narrow, by our tests."], "caution": "Some of these results are doubtful; see the notes after them.", "structure": {"cell": {"a": 7.718, "b": 7.772, "c": 10.917}, "sites": [["Y", "4a", 0, 0, 0], ["Mg", "4c", 0.25, 0.25, 0.25], ["In", "4e", 0, 0.25, 0.6317], ["S", "8h", 0, 0.0213, 0.2485], ["S", "8i", 0.2446, 0.25, 0.0089]], "relaxed_in": "r²SCAN", "starting_structure": "a calculated one from the Alexandria database"}, "values": {"host_band_gap_eV": 1.72, "stable_charges": [1, 0], "further_charges_may_be_stable": true, "transition_levels": [{"charges": "+1/0", "above_valence_band_eV": null, "below_conduction_band_eV": null}], "formation_energy_with_fermi_level_at_valence_band_top_eV": {"+1": -1.48, "0": null}, "formation_energy_with_fermi_level_in_mid_gap_eV": -0.62, "growth_for_these_energies": {"favours_the_defect": "most", "chemical_potentials_from_elements_at_0_K_eV": {"Cr": -0.95, "Mg": -2.19}, "in_equilibrium_with": ["the phases into which the crystal would decompose, in its place", "solid MgS from the Materials Project", "solid MgIn₂S₄ from the Materials Project", "solid InS from the Materials Project", "solid MgCr₂S₄ from the Materials Project"]}, "unpaired_electrons": {"+1": 3}}, "ground_state": {"method": "r²SCAN", "program": "our DFT code", "energy_above_hull_meV_per_atom": 28, "magnetic_order": "none"}, "notes_on_the_results": {"notes": ["Aligned by the mean electrostatic potential, HSE06's valence-band top lies 0.41 eV below r²SCAN's, and its conduction-band bottom 0.10 eV above r²SCAN's, whose gap is 1.21 eV with the supercell's settings. Unless it is said below, a deep level stays put while those edges move, so its depth changes by that edge's shift.", "The level (+1/0) isn't given: a further electron may well be held like the one before it, but this method can't show how deeply. It isn't known whether the defect can turn negative.", "At a charge of +1, with three unpaired electrons and 93% of the atoms' spin on one Cr, it has 6 S at 2.49 Å, where Mg had 6 S at 2.63 Å.", "These energies put the crystal 28 meV per atom above its competing phases of other formulas, which is within the functional's error, so it is taken as level with them, which narrows the chemical potentials' range or fixes them.", "At a charge of 0 at least one starting structure didn't settle, or rearranged the whole cell, and is left out. Where Cr has a partly filled d or f shell, its levels are less sure, since r²SCAN misplaces such a shell.", "These numbers aren't settled, and are only for information. With the Fermi level at the valence-band top, the formation energy came out at 0.22 eV or less at a charge of 0. A bound isn't a run's energy, but that of the next charge with a weakly bound carrier added.", "With the Fermi level at the valence-band top, the formation energy is 0.67 eV at a charge of +4. By these runs that charge is never stable, and in a larger cell the defect may not keep it.", "With the Fermi level less than 1.48 eV above the valence-band top its energy is below zero, so it would form until it had pushed the Fermi level back."]}, "run_times": {"this_property": ["Our DFT code, r²SCAN single point (14 atoms, 3×3×3 k-mesh): 11 s on 4 vCPUs (Intel Xeon).", "Our DFT code, HSE06 single point (14 atoms, 48 k-points): 53 s on 16 vCPUs (Intel Xeon).", "Our DFT code, r²SCAN single point with band energies (14 atoms, 4×4×4 k-mesh, bands at 4 k-points): 18 s on 4 vCPUs (Intel Xeon).", "Our DFT code, r²SCAN DFPT Γ-point phonons, permittivity and Born charges with their ground state (14 atoms, 4×4×4 k-mesh, 5×5×5 k-mesh for the density and further k-points of its own for the field's response): 68 s on 16 vCPUs (AMD EPYC).", "pydefect, finite-size charge corrections, 25 runs: 2 to 3 s each on 4 vCPUs, summing to 58 s.", "Its runs, timed or not, include those on the perfect crystal, and any on an element, but not those behind its hull of competing phases."]}}